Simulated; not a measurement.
{"formula": "Ba2CdReO6", "space_group": "Fm-3m", "property": "relaxed structure and formation energy", "method": {"name": "r²SCAN", "program": "dft", "known_error": "On oxides and halides in our tests, it missed measured formation enthalpies by 0.07 eV per atom and volumes by 1% on average. Its competing phases and elements may have used any of our builds. Put on one zero, their energies agreed within 0.13 meV per atom in nine of ten, but about one magnetic run in fifty ended in another state."}, "notes": ["The values with spin–orbit coupling rest on a further run, with no atom moved and the spins started along c. All the others leave it out.", "The hull is built from a list of measured and predicted phases of these elements, in the same method. Most of those were relaxed by a learned potential and then loosely by DFT, which in a few left the potential's cell as it was.", "In our tests the cohesive energies of 22 transition metals missed by 0.4 eV per atom on average, and a compound carries its elements' errors in proportion.", "The formation energy is relative to bcc Ba, hcp Cd, hcp Re and O₂ molecules.", "Our list of phases has no other structure of this formula, so none was compared.", "The magnetic orders were compared without spin–orbit coupling, which is strong on Re, and can change which is lowest.", "r²SCAN can choose the wrong magnetic order, or give one to a crystal that really has none."], "caution": "Some of these results are doubtful; see the notes after them.", "values": {"formation_energy_eV_per_atom": -2.336, "energy_above_hull_meV_per_atom": 0, "cohesive_energy_eV_per_atom": 5.31, "band_gap_eV": 0.18, "gap_is_direct": false, "least_direct_gap_eV": 0.21, "density_g_per_cm3": 7.66, "volume_Å3_per_atom": 14.5, "magnetic_order": "ferromagnetic", "kind_of_order_is_decided_in_this_method": true, "net_moment_μB_per_formula_unit": 1.0, "formation_energy_with_spin_orbit_eV_per_atom": -2.332, "band_gap_with_spin_orbit_eV": 0.13, "dimensions_of_bonding": 3, "is_polar": false, "nearest_neighbours_Å": {"Re–O": 1.92, "Cd–O": 2.25, "Ba–O": 2.95}, "neighbours": {"Ba": "12 O at 2.95 Å [BaO₁₂ cuboctahedron]", "Cd": "6 O at 2.25 Å [CdO₆ octahedron]", "Re": "6 O at 1.92 Å [ReO₆ octahedron]", "O": "1 Re at 1.92 Å, 1 Cd at 2.25 Å (Re–O–Cd 180°) and 4 Ba at 2.95 Å"}, "shortest_distances_of_other_pairs_Å": {"Ba–Cd": 3.61, "Ba–Re": 3.61}, "lowest_mixture_of_other_formulas": [{"formula": "Ba3Re2O9", "space_group": "R-3m", "share_of_atoms": 0.42, "formation_energy_eV_per_atom": -2.509, "structure_is_from": "the Materials Project"}, {"formula": "Ba11Re4O24", "space_group": "I4_1/a", "share_of_atoms": 0.39, "formation_energy_eV_per_atom": -2.668, "structure_is_by_analogy": true}, {"formula": "CdO", "space_group": "Fm-3m", "share_of_atoms": 0.18, "formation_energy_eV_per_atom": -1.257, "structure_is_from": "the Materials Project"}, {"formula": "Cd", "share_of_atoms": 0.01}], "energy_above_that_mixture_meV_per_atom": -15}, "measured": ["Measured on Ba2CdReO6 (I4/m): saturation moment per atom 0.021 μB (polycrystal, 2 K, magnetometry at 7 T)."], "structure": {"cell": {"a": 8.34}, "sites": [["Ba", "8c", 0.25, 0.25, 0.25], ["Cd", "4a", 0, 0, 0], ["Re", "4b", 0.5, 0.5, 0.5], ["O", "24e", 0.2703, 0, 0]], "relaxed_in": "r²SCAN", "before_relaxation": {"source": "a calculated one from the Materials Project", "space_group": "Fm-3m", "cell": {"a": 8.457}, "sites": [["Ba", "8c", 0.25, 0.25, 0.25], ["Cd", "4a", 0, 0, 0], ["Re", "4b", 0.5, 0.5, 0.5], ["O", "24e", 0.2705, 0, 0]]}}, "notes_on_the_results": {"notes": ["A learned potential took the relaxation's first steps, and DFT finished it. Its relaxation looked for no distortion of lower symmetry, except any that an order of spins or orbitals brings. A separate calculation of its harmonic phonons, in the same method, gave an imaginary mode. That may mean that the crystal would distort at 0 K, but in a metal or a magnet it can also be only an error of that calculation. These values are for the structure as given.", "Through its 12 O, Ba shares faces with 6 Ba, 4 Cd and 4 Re, and corners with 12 Ba. Through its 6 O, Cd shares faces with 8 Ba, and corners with 6 Re. Through its 6 O, Re shares faces with 8 Ba, and corners with 6 Cd.", "The relaxed crystal is itself among the listed phases, one from the Materials Project, and the Materials Project or the COD lists a sample in its space group.", "A distortion to a lower symmetry strains the crystal by up to 0.4% and shifts atoms by up to 0.02 Å, which is averaged out in the structure that is given.", "The band gap is indirect, from a point near k = (0.29, 0.29, 0) to a point near k = (0.59, 0.37, 0.37). Both edges of the gap belong to the majority spin. The least direct gap within one spin lies at a point near k = (0.56, 0.33, 0.33). Here k is in the reciprocal axes of the conventional cell.", "Spin–orbit coupling changes the gap by at most a third, and on average narrows the direct gaps by under a third of the least one, so the bands are taken not to be inverted by it.", "Without a U, the gap in r²SCAN of a compound with moments on an open d shell can be several times too narrow."]}, "run_times": {"relaxation_and_ground_state": ["r²SCAN single point, 12 runs: from 5 s (10 atoms, 6×6×6 k-mesh, light settings) to 17 s (10 atoms, 9×9×9 k-mesh, spin-polarised) on 4 vCPUs, summing to 1.8 min.", "r²SCAN single point, 7 runs (spin-polarised): from 7 s (20 atoms, 108 k-points, light settings) to 17 s (20 atoms, 160 k-points) on 16 vCPUs (AMD EPYC), summing to 70 s.", "r²SCAN relaxation, 4 runs (spin-polarised): from 6 s (10 atoms, 7×7×7 k-mesh, 2 steps) to 21 s (20 atoms, 150 k-points, 9 steps) on 16 vCPUs (AMD EPYC), summing to 45 s.", "r²SCAN single point with band energies, 2 runs (10 atoms, 7×7×7 k-mesh, spin-polarised): 9 s (bands at 28 k-points) and 12 s (bands at 105 k-points) on 16 vCPUs (AMD EPYC).", "r²SCAN single point with band energies (10 atoms, 108 k-points, bands at 17 k-points, spin-polarised): 13 s on 4 vCPUs (Intel Xeon).", "r²SCAN+SOC single point with band energies, 2 runs (10 atoms, 108 k-points): 43 s (bands at 17 k-points) and 1.9 min (with a search for the band edges over many further k-points) on 16 vCPUs (AMD EPYC).", "Together these used 86 vCPU-minutes."]}}